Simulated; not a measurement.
{"formula": "Sc2Zr4Al3N3", "space_group": "C2/c", "property": "plasma frequency and Fermi velocity", "method": {"name": "r²SCAN", "program": "The DFT code and BoltzTraP2 26.3.1", "known_error": "In our tests on 28 metals, its plasma frequencies missed the measured ones by 13% in the median and were mostly too high, most of all in the magnets Fe and FeSn, at 1.7 and 2.6 times the measured."}, "notes": ["BoltzTraP2 interpolated the bands from 3094 irreducible k-points. The sums over the Fermi surface are at 300 K, without spin–orbit coupling. The plasma frequency is Drude's, unscreened. All electrons are taken to have one mean free path λ, which isn't calculated. Correlations that make electrons heavier are left out."], "structure": {"cell": {"a": 9.741, "b": 5.625, "c": 14.699, "beta": 102.75}, "sites": [["Sc", "8f", 0.054, 0.0826, 0.9145], ["Zr", "8f", 0.1121, 0.4156, 0.0865], ["Zr", "8f", 0.2218, 0.4173, 0.4135], ["Al", "4e", 0, 0.5781, 0.25], ["Al", "8f", 0.1698, 0.0865, 0.2503], ["N", "4c", 0.25, 0.25, 0], ["N", "8f", 0.0829, 0.2486, 0.5]], "relaxed_in": "r²SCAN", "starting_structure": "a calculated one from the Open Quantum Materials Database"}, "values": {"plasma_frequency_eV": 3.12, "rms_fermi_velocity_1e5_m_per_s": 4.58, "resistivity_times_mean_free_path_1e-16_ohm_m2": 24.4, "lowest_plasma_frequency_eV": 2.07, "highest_plasma_frequency_eV": 3.54, "resistivity_times_mean_free_path_along_best_axis_1e-16_ohm_m2": 19.5, "resistivity_times_mean_free_path_along_worst_axis_1e-16_ohm_m2": 48.1}, "ground_state": {"method": "r²SCAN", "program": "dft", "energy_above_hull_meV_per_atom": 121, "magnetic_order": "none"}, "notes_on_the_results": {"notes": ["The plasma frequency is 3.54 eV along a, 3.52 along b and 2.07 normal to the ab plane, with a root mean square of 3.12. On their own k-mesh, these sums have 0.29 states per eV and atom at the Fermi level.", "The resistivity times λ is 19.5 × 10⁻¹⁶ Ω m² at 2° from a, 19.7 along b and 48.1 at 2° from the normal to the ab plane, with a harmonic mean of 24.4."]}, "run_times": {"this_property": ["r²SCAN single point with band energies, 11 runs (24 atoms, 120 k-points): from 37 s (bands at 320 k-points) to 3.0 min (bands at 1,032 k-points) on 16 vCPUs, summing to 20 min.", "BoltzTraP2, band interpolation and Boltzmann transport, 5 runs (24 atoms, 7 bands): from 3 s (61 irreducible k-points) to 44 s (3,094 irreducible k-points) on 4 vCPUs (Intel Xeon), summing to 61 s.", "Together these used 5.4 vCPU-hours."]}}